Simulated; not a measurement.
{"formula": "CaZnF4", "space_group": "I4_1/a", "property": "large polarons", "method": {"name": "r²SCAN, by Fröhlich's model and Feynman's solution of it, from the band masses, the Born charges and the vibrations at Γ", "program": "dft", "known_error": "In our tests on six simple semiconductors and halides, the electrons' coupling lay within 20% of the value that follows from measurements in five (listed by Devreese, arXiv:cond-mat/0004497) and was half of it in CuCl (whose measured phonon we took from memory), and holes, edges of d or f bands and compounds of Pb, Bi or Po weren't tested."}, "notes": ["Masses are in electron masses, at the polar phonons' energy from each band edge, and α is the Fröhlich coupling. The model leaves out short-range forces, which can trap a carrier whatever its α.", "The remaining notes are on the crystal's structure and ground state.", "The gap of a halide in r²SCAN is typically 25 to 35% too narrow, by our tests."], "caution": "The crystal's structure or ground state is in some doubt; see the notes after the results.", "values": {"electron_frohlich_coupling": 5.19, "electron_polaron_binding_meV": 228, "electron_polaron_mass_m_e": 2.5, "hole_frohlich_coupling": null, "hole_polaron_binding_meV": null, "hole_polaron_mass_m_e": null, "mean_longitudinal_polar_phonon_meV": 41}, "structure": {"origin_choice": 2, "cell": {"a": 5.256, "c": 10.988}, "sites": [["Ca", "4a", 0, 0.25, 0.125], ["Zn", "4b", 0, 0.25, 0.625], ["F", "16f", 0.1795, 0.0095, 0.2857]], "relaxed_in": "r²SCAN", "starting_structure": "a measured one from the Crystallography Open Database"}, "ground_state": {"method": "r²SCAN", "program": "dft", "energy_above_hull_meV_per_atom": 13, "magnetic_order": "none"}, "notes_on_the_results": {"notes": ["ε∞ is 2.27 and ε₀ is 12.3, and 1/ε∞ − 1/ε₀, as a mean over directions, is 0.359. The longitudinal polar modes that screen most lie between 15 and 65 meV. One mean stands for them only roughly.", "Electrons, at Γ: the conductivity mass is 0.58, and α uses ⟨√m⟩² = 0.57. Summed over the polar modes, α is 5.19, and with a mean phonon of 41 meV the length √(ħ/2mω) is 12.8 Å. The polaron is bound by 228 meV, and its mass is 2.5.", "Holes, at Γ: the conductivity mass is 15, and α uses ⟨√m⟩² = 17, over 2 bands. Summed over the polar modes, α is 27.89, and with a mean phonon of 41 meV the length √(ħ/2mω) is 2.4 Å. The polaron is bound by 3470 meV, and its mass is 170000. The bands' mixing, which is left out, would make the polaron heavier. By direction and band, the masses run from about 5.0 to 39 or more, so one mass stands for them only roughly. The polaron's binding and mass are unsure, since so strongly coupled a carrier may well trap itself and hop, which a large polaron's model doesn't describe. Many carriers would lie further from the edge than the band was followed, so the conductivity mass and the polaron's mass are rough. None of these numbers for the holes counts as a value, since in some directions their band turns back short of the energy at which its mass is fitted, so that the fitted masses jump from one direction to the next.", "Each band within 0.12 eV of an edge is calculated out to 0.4 Å⁻¹ from it, and interpolated smoothly between the calculated directions. The conductivity mass is from the carriers' mean squared speed in those bands, by Boltzmann's weights. Their kT is set to two fifths of the phonons' energy, so that a parabolic band's current would be carried at that energy.", "For the coupling and the range of masses, a band is taken as a parabola in each direction, which understates α and the polaron's mass where it flattens further out. Where it doesn't reach the phonons' energy, the parabola is fitted where it comes nearest to that, and is rough. In the coupling, a split-off band counts by its Boltzmann factor at 300 K, or is left out if it's over 0.04 eV away and flat in some direction. A polaron's mass is the conductivity mass times the factor that Feynman's whole solution gives for the ellipsoid that best fits its band.", "The remaining notes are on the crystal's structure and ground state.", "Learned potentials relaxed some other structures of this formula and put them higher, and DFT didn't calculate them, so one may still be lower."]}, "run_times": {"this_property": ["r²SCAN DFPT Γ-point phonons, permittivity and Born charges with their ground state (12 atoms, 75 k-points, further k-points of its own for the field's response): 14 s on 16 vCPUs (AMD EPYC).", "r²SCAN single point with band energies (12 atoms, 75 k-points, bands at 49 k-points): 10 s on 4 vCPUs (AMD EPYC).", "Together these used 4.4 vCPU-minutes."]}}